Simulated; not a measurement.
{"material": "amorphous AlSmO₃ on InAs", "family": "amorphous insulators on silicon, germanium and other cubic channels", "design": {"channel": "InAs", "host": "Sm", "guest": "Al", "share": 0.5, "nitrogen": 0}, "what": "one cell of amorphous AlSmO₃", "formula": "Al21Sm21O63", "method": "Quenched from the melt with the learned potential PET-MAD, which also gave the vibrations, and relaxed with its cell in r²SCAN (our DFT code). The gap with vibrations is from one snapshot, so its difference from the gap at rest is noisy. A gap is at Γ. It passes over one filled level for every 20 anions, and up to as many empty ones that are spread over fewer than ten atoms. The optical permittivity is from r²SCAN in VASP.", "check_against_measurements": {"summary": "This method failed its check, against internal photoemission from one group on 12 channels and photoemission from seven groups on silicon. Between channels, a change in the insulator's conduction edge over the channel's valence edge was 0.68 eV off (root mean square), where 0.5 was allowed and predicting no change gives 0.70. A change of insulator was 0.69 eV off for electrons, against 0.64, and 0.87 for holes, against 0.92. Without silica, both were about twice as far off as predicting no change. Against internal photoemission, the conduction edges of insulators other than silica lay 0.5 eV too low on silicon, on average, and 0.5 eV too high on germanium. Barriers for holes were 0.7 eV too high on average, and Al₂O₃'s and HfO₂'s on silicon 0.9 to 2.3 eV too high. Nine of the alloy channels weren't compared, SiGe among them. The channel's gap, which the barrier for electrons subtracts, is unchecked, as are the density, the permittivity and the bonds.", "properties": {}}, "known_limit": "Where our DFT code holds a lanthanide's 4f shell in the core, it uses pslibrary's PAW files with an added f projector. That projector was set by agreement with VASP, so a repeat in VASP isn't wholly independent.", "caveats": ["The learned potential treated Sm as Y. DFT has Sm with its 4f shell in the core, so the edges leave out any 4f levels.", "By our own rule, a cell is partly crystallised if its cations' strongest Bragg peak is over half a perfect crystal's. Glassy ones have 0.15 to 0.4 of it, and some lie between.", "The hybrid's gaps of these glasses can miss those of real films by about 2 eV either way. Silica's is 9.9 eV against a measured 8.9 (Afanas'ev and Stesmans, 2000)."], "quench_ps": 14.1, "partly_crystallised": false, "density_g_cm3": 5.502, "optical_permittivity_zz": 3.366, "gap_ev": {"r2scan": 4.415, "hse06": 5.423, "dielectric_dependent_pbe0": 6.601, "dielectric_dependent_pbe0_with_vibrations": 6.3}, "cations": {"Al": {"anions_around": 4.286, "median_bond_angstrom": 1.781}, "Sm": {"anions_around": 6.81, "median_bond_angstrom": 2.402}}, "largest_force_left_ev_angstrom": 0.012, "structure_from_learned_potential": {"lattice_angstrom": [[11.099, 0.0, 0.0], [0.0, 11.099, 0.0], [0.0, 0.0, 11.099]], "sites_fractional": [["O", 0.8246, 0.9229, 0.6468], ["O", 0.6549, 0.6507, 0.6215], ["O", 0.1221, 0.279, 0.573], ["O", 0.1742, 0.3844, 0.0168], ["O", 0.6964, 0.0199, 0.2341], ["O", 0.5073, 0.5924, 0.9272], ["Sm", 0.6397, 0.6029, 0.0622], ["Sm", 0.4215, 0.1323, 0.4723], ["Sm", 0.4029, 0.1897, 0.7509], ["O", 0.2514, 0.5255, 0.2716], ["Al", 0.7207, 0.493, 0.5984], ["O", 0.9417, 0.1475, 0.6657], ["O", 0.6218, 0.8299, 0.0605], ["Sm", 0.9569, 0.2071, 0.4456], ["Sm", 0.2756, 0.1033, 0.1955], ["O", 0.2653, 0.627, 0.9736], ["Al", 0.7593, 0.9549, 0.3694], ["Sm", 0.2172, 0.3704, 0.3837], ["O", 0.7011, 0.1898, 0.0621], ["O", 0.3901, 0.882, 0.0644], ["Al", 0.6448, 0.3573, 0.8319], ["Al", 0.2739, 0.7762, 0.0338], ["Al", 0.1809, 0.0047, 0.8937], ["O", 0.0194, 0.409, 0.3947], ["O", 0.1235, 0.0765, 0.0231], ["O", 0.2132, 0.7431, 0.1756], ["Al", 0.5566, 0.1756, 0.0019], ["O", 0.3671, 0.4707, 0.74], ["O", 0.5753, 0.033, 0.9388], ["O", 0.5137, 0.2843, 0.8903], ["Al", 0.8848, 0.195, 0.8069], ["O", 0.1037, 0.4692, 0.7658], ["O", 0.979, 0.6389, 0.2655], ["O", 0.5071, 0.0349, 0.6498], ["Sm", 0.7587, 0.9894, 0.0292], ["O", 0.7083, 0.4387, 0.9482], ["Al", 0.9406, 0.9658, 0.75], ["O", 0.2807, 0.0834, 0.6065], ["O", 0.6421, 0.8506, 0.3988], ["Al", 0.2998, 0.6755, 0.2899], ["O", 0.295, 0.7281, 0.6829], ["O", 0.7894, 0.0883, 0.4483], ["O", 0.7264, 0.6295, 0.2555], ["Sm", 0.8658, 0.4626, 0.2917], ["Al", 0.8521, 0.7039, 0.3287], ["Al", 0.7495, 0.1755, 0.2128], ["Al", 0.5103, 0.8896, 0.9584], ["O", 0.9533, 0.8123, 0.8102], ["O", 0.0209, 0.6357, 0.9588], ["O", 0.4549, 0.708, 0.2843], ["Sm", 0.5204, 0.889, 0.2357], ["O", 0.0693, 0.0393, 0.4899], ["Al", 0.4693, 0.4405, 0.5932], ["Sm", 0.0872, 0.8724, 0.3917], ["O", 0.1894, 0.8478, 0.918], ["O", 0.3889, 0.0069, 0.3235], ["O", 0.381, 0.2674, 0.3242], ["O", 0.4461, 0.1907, 0.1121], ["O", 0.8656, 0.0479, 0.8661], ["O", 0.8438, 0.5173, 0.7039], ["O", 0.4867, 0.827, 0.8176], ["O", 0.0357, 0.6832, 0.617], ["Sm", 0.7042, 0.0841, 0.633], ["Al", 0.2359, 0.3878, 0.6654], ["O", 0.2298, 0.2731, 0.7886], ["O", 0.2046, 0.5023, 0.5489], ["O", 0.789, 0.6689, 0.9476], ["O", 0.3278, 0.0435, 0.854], ["Sm", 0.011, 0.2592, 0.1138], ["O", 0.9029, 0.09, 0.1336], ["Al", 0.277, 0.6437, 0.5489], ["Sm", 0.5915, 0.6562, 0.421], ["O", 0.7375, 0.2414, 0.7744], ["Sm", 0.0005, 0.4927, 0.5736], ["O", 0.8293, 0.6149, 0.4668], ["O", 0.2419, 0.7388, 0.4276], ["O", 0.8685, 0.2646, 0.2705], ["Sm", 0.3757, 0.4594, 0.9702], ["Sm", 0.3554, 0.9189, 0.7037], ["O", 0.9747, 0.2919, 0.8949], ["O", 0.5907, 0.2121, 0.5309], ["Al", 0.1213, 0.1169, 0.623], ["O", 0.6353, 0.2781, 0.2864], ["Sm", 0.1098, 0.5677, 0.1268], ["O", 0.4946, 0.4426, 0.1311], ["O", 0.8014, 0.3668, 0.5043], ["O", 0.9295, 0.8694, 0.0597], ["O", 0.8852, 0.856, 0.3582], ["O", 0.429, 0.5916, 0.5392], ["Al", 0.0207, 0.9858, 0.115], ["Al", 0.9185, 0.7556, 0.9554], ["Sm", 0.1337, 0.6839, 0.8], ["Al", 0.1226, 0.3502, 0.8722], ["O", 0.1378, 0.2289, 0.2612], ["Al", 0.4896, 0.3097, 0.2149], ["Sm", 0.8847, 0.4926, 0.9073], ["O", 0.367, 0.3174, 0.5746], ["O", 0.1007, 0.0086, 0.7528], ["O", 0.5987, 0.4344, 0.6987], ["Sm", 0.8413, 0.7291, 0.6482], ["Al", 0.6636, 0.3124, 0.4405], ["O", 0.5947, 0.454, 0.4747], ["Sm", 0.4907, 0.6457, 0.7469], ["O", 0.1204, 0.9679, 0.2332], ["O", 0.9416, 0.4443, 0.1082]]}, "structure_after_r2scan": {"lattice_angstrom": [[11.482, -0.198, -0.035], [-0.198, 11.231, 0.099], [-0.035, 0.099, 11.08]], "sites_fractional": [["O", 0.8188, 0.9278, 0.6539], ["O", 0.6574, 0.6475, 0.617], ["O", 0.1265, 0.275, 0.5776], ["O", 0.1658, 0.3898, 0.0179], ["O", 0.6983, 0.0157, 0.2418], ["O", 0.5026, 0.5971, 0.9321], ["Sm", 0.6503, 0.6151, 0.0525], ["Sm", 0.424, 0.1282, 0.4715], ["Sm", 0.4058, 0.2029, 0.7496], ["O", 0.2512, 0.53, 0.266], ["Al", 0.7222, 0.4963, 0.5924], ["O", 0.9231, 0.1494, 0.6656], ["O", 0.6287, 0.8278, 0.0561], ["Sm", 0.9488, 0.1983, 0.4542], ["Sm", 0.269, 0.0982, 0.196], ["O", 0.2642, 0.6298, 0.9602], ["Al", 0.7511, 0.9506, 0.3824], ["Sm", 0.2189, 0.3672, 0.3825], ["O", 0.7035, 0.188, 0.0725], ["O", 0.4019, 0.8742, 0.0502], ["Al", 0.6468, 0.3614, 0.8323], ["Al", 0.2831, 0.7759, 0.0189], ["Al", 0.1816, 0.0101, 0.8931], ["O", 0.0165, 0.4028, 0.3902], ["O", 0.1281, 0.0609, 0.0292], ["O", 0.2228, 0.7469, 0.1618], ["Al", 0.5655, 0.1707, 0.004], ["O", 0.375, 0.4615, 0.7359], ["O", 0.5843, 0.0331, 0.9366], ["O", 0.5247, 0.2816, 0.8956], ["Al", 0.8829, 0.1998, 0.8081], ["O", 0.1023, 0.4718, 0.7638], ["O", 0.9812, 0.648, 0.2804], ["O", 0.4998, 0.0368, 0.6561], ["Sm", 0.7692, 0.9871, 0.0356], ["O", 0.7065, 0.451, 0.9433], ["Al", 0.9401, 0.9833, 0.7434], ["O", 0.2819, 0.0829, 0.6043], ["O", 0.6297, 0.8535, 0.4076], ["Al", 0.3006, 0.6799, 0.2809], ["O", 0.3034, 0.7228, 0.6733], ["O", 0.7719, 0.0866, 0.4569], ["O", 0.7315, 0.6355, 0.2521], ["Sm", 0.8569, 0.4576, 0.2939], ["Al", 0.8519, 0.7016, 0.3342], ["Al", 0.7306, 0.1737, 0.2281], ["Al", 0.5239, 0.8874, 0.9541], ["O", 0.9685, 0.8294, 0.8014], ["O", 0.0184, 0.6437, 0.9518], ["O", 0.4519, 0.7087, 0.2769], ["Sm", 0.5167, 0.8952, 0.2328], ["O", 0.062, 0.0321, 0.5059], ["Al", 0.4721, 0.438, 0.5904], ["Sm", 0.0794, 0.8537, 0.4128], ["O", 0.2078, 0.8534, 0.8984], ["O", 0.3844, 0.0005, 0.3238], ["O", 0.3729, 0.2595, 0.3143], ["O", 0.4587, 0.1752, 0.1155], ["O", 0.8648, 0.0524, 0.8655], ["O", 0.8434, 0.5153, 0.6979], ["O", 0.4976, 0.8292, 0.8133], ["O", 0.032, 0.6982, 0.5983], ["Sm", 0.6959, 0.083, 0.6529], ["Al", 0.2376, 0.3892, 0.6636], ["O", 0.2311, 0.2842, 0.7946], ["O", 0.2049, 0.5056, 0.5515], ["O", 0.7946, 0.6833, 0.9165], ["O", 0.324, 0.0585, 0.8588], ["Sm", 0.0032, 0.2556, 0.1183], ["O", 0.9165, 0.0757, 0.142], ["Al", 0.2889, 0.6396, 0.5404], ["Sm", 0.5904, 0.6538, 0.4112], ["O", 0.7428, 0.2522, 0.7866], ["Sm", 0.9995, 0.5005, 0.5662], ["O", 0.8235, 0.6053, 0.4673], ["O", 0.2467, 0.732, 0.4206], ["O", 0.8557, 0.2557, 0.2717], ["Sm", 0.3722, 0.4573, 0.9744], ["Sm", 0.353, 0.9189, 0.7161], ["O", 0.9774, 0.2918, 0.8932], ["O", 0.584, 0.2204, 0.5519], ["Al", 0.1342, 0.1171, 0.6205], ["O", 0.6221, 0.2651, 0.3003], ["Sm", 0.105, 0.573, 0.1267], ["O", 0.494, 0.4316, 0.1343], ["O", 0.7951, 0.3654, 0.5022], ["O", 0.9363, 0.8621, 0.0577], ["O", 0.8704, 0.8511, 0.377], ["O", 0.4314, 0.5847, 0.5321], ["Al", 0.0257, 0.9739, 0.1234], ["Al", 0.9251, 0.7639, 0.9408], ["Sm", 0.1365, 0.6865, 0.7893], ["Al", 0.1211, 0.3537, 0.8715], ["O", 0.1332, 0.2221, 0.2646], ["Al", 0.4877, 0.2981, 0.2145], ["Sm", 0.8875, 0.4913, 0.9017], ["O", 0.362, 0.323, 0.5635], ["O", 0.0965, 0.033, 0.7589], ["O", 0.5997, 0.4343, 0.6972], ["Sm", 0.8388, 0.7346, 0.6527], ["Al", 0.6578, 0.3102, 0.4512], ["O", 0.5947, 0.4506, 0.4735], ["Sm", 0.4957, 0.6454, 0.7421], ["O", 0.1164, 0.9544, 0.2468], ["O", 0.9353, 0.4476, 0.1087]]}, "run_times": ["r²SCAN and HSE06 on the channel's crystal in our DFT code (8 atoms): 52 s on 16 vCPUs (AMD EPYC).", "melt, quench and vibrations of the glass with PET-MAD, 6 runs (105 atoms): 2,243 to 2,611 s each on 4 vCPUs (AMD EPYC).", "r²SCAN relaxation of the glass in our DFT code, 6 runs (105 atoms): 200 to 678 s each on 16 vCPUs (AMD EPYC, Intel Xeon).", "levels of the glass in our DFT code, once with HSE06 and twice with dielectric-dependent PBE0, 6 runs (105 atoms): 163 to 250 s each on 16 vCPUs (AMD EPYC).", "melt and quench of the insulator on the channel with PET-MAD, 10 runs (260 atoms): 699 to 1,397 s each on 16 vCPUs (AMD EPYC, Intel Xeon).", "r²SCAN relaxation of the stack in our DFT code, 10 runs (260 atoms): 432 to 1,750 s each on 16 vCPUs (AMD EPYC, Intel Xeon)."]}